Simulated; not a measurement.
{"formula": "UO2(SeO4)", "space_group": "P2_1/c", "property": "electric field gradients and quadrupole couplings", "method": {"name": "r²SCAN", "program": "dft", "known_error": "In our tests on 74 crystals, 83 quadrupole couplings of various elements lay typically 10% from the measured ones, and within 25% four times in five, though small ones can be far off."}, "notes": ["The gradients are for atoms at rest. Vzz is the tensor's principal value of largest size. A coupling is the size of eQVzz/h, for the isotope's tabulated quadrupole moment Q (Stone, IAEA, INDC(NDS)-0833, 2021). A site's number counts its element's sites in the structure's order. The gradients are calculated with harder PAW data than usual, which can change the gradients at elements other than U by about a tenth.", "Spin–orbit coupling is left out, which can move the gradients at and beside U. In our tests it moved some heavy elements' by next to nothing, and Bi's in Bi₂Se₃ by over half.", "The remaining notes are on the crystal's structure and ground state.", "Where empty 5f levels set the gap, that in r²SCAN can be far narrower than a hybrid functional's, and we haven't tested it against measurement.", "With spin–orbit coupling a gap in r²SCAN is usually too narrow, so it needn't be nearer the real one than the gap without."], "caution": "The crystal's structure or ground state is in some doubt; see the notes after the results.", "structure": {"cell": {"a": 6.921, "b": 5.604, "c": 13.374, "beta": 104.11}, "sites": [["U", "4e", 0.1641, 0.2098, 0.3508], ["Se", "4e", 0.2972, 0.5505, 0.6121], ["O", "4e", 0.0745, 0.015, 0.7827], ["O", "4e", 0.1554, 0.7147, 0.1148], ["O", "4e", 0.1978, 0.1209, 0.0142], ["O", "4e", 0.2334, 0.5676, 0.91], ["O", "4e", 0.3235, 0.1062, 0.2183], ["O", "4e", 0.4847, 0.1413, 0.8988]], "relaxed_in": "r²SCAN", "starting_structure": "a calculated one from the Materials Project"}, "values": {"sites": {"U": {"Vzz_1e21_V_per_m2": 83.4, "asymmetry": 0.18, "Vzz_axis": "towards a neighbouring O"}, "Se": {"Vzz_1e21_V_per_m2": -1.44, "asymmetry": 0.78}, "O1": {"Vzz_1e21_V_per_m2": 2.57, "asymmetry": 0.04, "isotope": "17O", "quadrupole_coupling_size_MHz": 1.59, "highest_NQR_line_MHz": 0.477}, "O2": {"Vzz_1e21_V_per_m2": 17.4, "asymmetry": 0.14, "isotope": "17O", "quadrupole_coupling_size_MHz": 10.8, "highest_NQR_line_MHz": 3.22}, "O3": {"Vzz_1e21_V_per_m2": 17.6, "asymmetry": 0.05, "isotope": "17O", "quadrupole_coupling_size_MHz": 10.9, "highest_NQR_line_MHz": 3.27}, "O4": {"Vzz_1e21_V_per_m2": 1.23, "asymmetry": 0.3, "isotope": "17O", "quadrupole_coupling_size_MHz": 0.759, "highest_NQR_line_MHz": 0.224}, "O5": {"Vzz_1e21_V_per_m2": 17.4, "asymmetry": 0.12, "isotope": "17O", "quadrupole_coupling_size_MHz": 10.8, "highest_NQR_line_MHz": 3.23}, "O6": {"Vzz_1e21_V_per_m2": 17.6, "asymmetry": 0.03, "isotope": "17O", "quadrupole_coupling_size_MHz": 10.9, "highest_NQR_line_MHz": 3.27}}}, "ground_state": {"method": "r²SCAN", "program": "dft", "energy_above_hull_meV_per_atom": 0, "magnetic_order": "none"}, "notes_on_the_results": {"notes": ["The remaining notes are on the crystal's structure and ground state.", "The ground state's band edges weren't searched for again with spin–orbit coupling, so its gap with that may be too wide."]}, "run_times": {"this_property": ["r²SCAN single point with electric field gradients (32 atoms, 105 k-points, 800 eV cutoff): 63 s on 16 vCPUs (AMD EPYC)."]}}